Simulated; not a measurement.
{"formula": "Y3CuAl2", "space_group": "P4/mmm", "property": "plasma frequency and Fermi velocity", "method": {"name": "r²SCAN", "program": "The DFT code and BoltzTraP2 26.3.1", "known_error": "In our tests on 28 metals, its plasma frequencies missed the measured ones by 13% in the median and were mostly too high, most of all in the magnets Fe and FeSn, at 1.7 and 2.6 times the measured."}, "notes": ["BoltzTraP2 interpolated the bands from 162 irreducible k-points. The sums over the Fermi surface are at 300 K, without spin–orbit coupling. The plasma frequency is Drude's, unscreened. All electrons are taken to have one mean free path λ, which isn't calculated. Correlations that make electrons heavier are left out."], "values": {"plasma_frequency_eV": 3.4, "rms_fermi_velocity_1e5_m_per_s": 4.08, "resistivity_times_mean_free_path_1e-16_ohm_m2": 19.5, "lowest_plasma_frequency_eV": 3.31, "highest_plasma_frequency_eV": 3.58, "resistivity_times_mean_free_path_along_best_axis_1e-16_ohm_m2": 17.5, "resistivity_times_mean_free_path_along_worst_axis_1e-16_ohm_m2": 20.6}, "structure": {"cell": {"a": 3.465, "c": 11.323}, "sites": [["Y", "1a", 0, 0, 0], ["Y", "2g", 0, 0, 0.347], ["Cu", "1d", 0.5, 0.5, 0.5], ["Al", "2h", 0.5, 0.5, 0.1746]], "relaxed_in": "r²SCAN", "starting_structure": "a calculated one from the Alexandria database"}, "ground_state": {"method": "r²SCAN", "program": "dft", "energy_above_hull_meV_per_atom": 46, "magnetic_order": "none"}, "notes_on_the_results": {"notes": ["The plasma frequency is 3.31 eV in the ab plane and 3.58 along c, with a root mean square of 3.40. On their own k-mesh, these sums have 0.60 states per eV and atom at the Fermi level.", "The resistivity times λ is 20.6 × 10⁻¹⁶ Ω m² in the ab plane and 17.5 along c, with a harmonic mean of 19.5."]}, "run_times": {"this_property": ["r²SCAN single point with band energies, 2 runs (6 atoms, 324 k-points): 10 s (bands at 70 k-points) and 11 s (bands at 162 k-points) on 4 vCPUs (AMD EPYC).", "r²SCAN single point with band energies (6 atoms, 324 k-points, bands at 320 k-points): 11 s on 16 vCPUs (AMD EPYC).", "BoltzTraP2, band interpolation and Boltzmann transport, 2 runs (6 atoms, 6 bands): 5 s (70 irreducible k-points) and 6 s (162 irreducible k-points) on 4 vCPUs (AMD EPYC).", "Together these used 5.1 vCPU-minutes."]}}